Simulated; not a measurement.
{"material": "amorphous SiO₂/largely crystalline HfO₂ with an oxide layer of V, at 10.9×10¹⁴ cations/cm²", "family": "thinner and thicker dipole layers between amorphous silica and largely crystalline hafnia", "design": {"dopant": "V", "codopant": null, "share": 50, "cations": 12}, "added_cations_1e14_per_cm2": {"V": 10.88}, "method": "Learned potentials made this structure. NEP89 quenched the two films, and PET-MAD relaxed them, and then, with every mass set to 25 u, melted the middle of the stack at 5000 K, held it at 3200 K for 4.5 ps, cooled it to 1400 K in 9 ps and then to 100 K, and relaxed it. r²SCAN at 500 eV (PAW, Γ point, dipole correction) then relaxed it for up to 12 steps, towards 0.12 eV/Å. Atoms tagged 0 stayed where the potentials put them, and those tagged 2 moved as one body. The undoped stacks' and crystalline oxides' values were calculated beforehand in the DFT code, with the same PAW files. A threshold shift is the vacuum step of a blank, which is the same stack with a layer of HfO₂, less this stack's. Each film's order is measured by the strongest Bragg peak of its outermost 12 cations, which is 1 in a perfect crystal. With only that many atoms, even a glass has a sizeable peak by chance. They are mostly atoms that are held during the melt, so either film can be less ordered nearer the layer. A cell counts only if a chain of bonds to oxygen joins the silica to the hafnia. By our own rule, a bond is within 1.25 times the sum of two covalent radii, or 3.1 Å for Ag, Cd, Hg, Tl, Pb, Bi and Po. This test wasn't applied to the blank's cells, or to those of the check against measurements. The blank's layer has as many cations as this one. What HSE06 adds to the blank is taken from a blank with eight.", "check_against_measurements": "At this dose the method failed its check. With La, Al and Y, mean shifts from the blank were 0.37 V off, where predicting no shift gives 0.29, though the three came out in the measured order. From the stack with no layer, which wasn't the check's zero, they were 0.20 V off. The measured values were interpolated or scaled from other doses, and the other elements and quantities are unchecked at this one. No measured shift was compared for V.", "limits": "There is no silicon channel, gate metal or fixed charge, and the layer was put at the interface by hand. The potentials have no explicit long-range electrostatics. PET-MAD's energies favour large dipoles more than r²SCAN's do, so it probably exaggerates differences between layers. The slab's free faces can set its gap. The melt's height is fixed by an assumed volume for each oxide, which the added thickness mostly repeats.", "zero_of_the_shifts": "The blank only adds HfO₂ to HfO₂, which should shift nothing, yet its vacuum step lies 0.41 ± 0.05 V from that of the stack with no layer, for an unknown cause. So the zero of these shifts is unsure by about that much, and those from the blank were mostly more negative than the measured ones.", "threshold_shift_of_all_cells_V": {"mean": -0.652, "standard_error": 0.079, "cells": 111, "mean_from_the_stack_with_no_layer": -0.259}, "r2SCAN": {"vacuum_step_hafnia_less_silica_eV": -0.641, "slab_gap_eV": 1.644, "highest_filled_state_shares": {"O": 0.95, "Si": 0.0, "Hf": 0.05, "V": 0.0}, "lowest_empty_state_shares": {"O": 0.23, "Si": 0.0, "Hf": 0.02, "V": 0.75}, "threshold_shift_V": -1.086, "largest_force_left_eV_per_angstrom": 0.219, "dopants": {"V": {"effective_coordination_number": 3.81, "oxygen_bond_angstrom": 1.711, "share_of_its_oxygens_on_Si": 0.1, "share_of_its_oxygens_on_Hf": 0.55}}, "strongest_Bragg_peak_of_the_outermost": {"Hf": 1.0, "Si": 0.54}, "fewest_bonds_to_cut_to_part_the_films": 3, "Si_O_Si_bridges": 46, "oxygens_on_one_Si": 4, "O_O_bonds": 0}, "structure_from_the_learned_potentials": {"cell_angstrom": [10.5, 10.5, 32.0], "elements": "O O O Si O Si Si Si Si O O O Si O O Si O O Si O Si O O Si O Si O Si O Si O O O O O Si O O Si O Si O O O O O O Si O O O O O O O Si O Si Si Si Si O Si O O O O O Si O O O O Hf O Hf Hf O O O O O O O O O Hf Hf O O O Hf O Hf O O O O Hf O Hf O O O Hf O Hf Hf O O O O Hf Hf Hf O Hf Hf O Hf O O O Hf Hf Hf O O O Hf O Hf O O O O O O O O Hf O O O O V O V O O V O O O V O O O V O O O V V O O O O O V O V O O O V O O V O O O V O O O", "tags": "101001111001011111000011000010001111110101010010000100011110101101010100221221221222211121211122222122112111212212211112111122121221112121111222111111111111111111111111111111111111111111", "positions_angstrom": [[2.841, 5.403, 10.423], [8.64, 5.703, 7.729], [2.245, 9.788, 9.271], [5.654, 4.928, 6.919], [6.681, 10.021, 9.029], [6.008, 0.958, 9.303], [10.353, 3.246, 11.459], [2.584, 6.487, 11.634], [1.647, 4.852, 9.455], [6.353, 4.644, 8.366], [8.553, 8.902, 7.611], [0.872, 2.435, 12.405], [1.719, 0.686, 8.71], [9.625, 2.26, 10.414], [8.429, 6.258, 12.086], [9.536, 10.116, 12.783], [4.717, 0.894, 10.28], [0.497, 10.365, 12.103], [2.967, 1.622, 6.141], [2.766, 3.223, 5.83], [8.082, 9.222, 9.108], [2.188, 3.916, 8.199], [8.086, 7.865, 9.963], [1.468, 1.101, 11.698], [8.873, 7.211, 5.582], [7.969, 4.474, 8.576], [9.904, 9.843, 5.57], [2.728, 4.519, 6.784], [9.223, 3.888, 12.414], [0.227, 0.651, 6.111], [0.451, 7.987, 6.951], [4.494, 1.259, 5.648], [6.579, 4.339, 12.25], [9.023, 10.322, 9.844], [8.21, 4.575, 10.134], [2.843, 8.349, 9.548], [1.535, 1.479, 10.101], [6.391, 7.774, 11.876], [8.563, 2.838, 6.188], [2.942, 0.882, 12.249], [8.208, 5.837, 6.158], [7.126, 1.753, 10.172], [2.876, 1.287, 7.735], [4.297, 1.756, 15.466], [8.455, 3.114, 7.802], [5.592, 3.574, 6.054], [9.584, 0.523, 16.866], [9.53, 8.482, 6.397], [0.432, 0.506, 7.727], [6.58, 5.996, 6.111], [1.726, 0.815, 5.449], [1.959, 7.74, 10.785], [4.114, 5.325, 7.045], [0.811, 6.047, 8.738], [7.326, 1.817, 5.773], [7.958, 7.691, 11.574], [4.841, 9.692, 12.336], [4.486, 0.697, 11.887], [4.882, 8.227, 11.645], [1.43, 6.865, 7.486], [8.536, 1.139, 10.663], [1.761, 5.754, 6.335], [8.046, 4.755, 11.729], [0.594, 4.259, 10.487], [8.563, 4.352, 5.502], [3.953, 7.067, 12.308], [5.712, 1.647, 7.886], [4.388, 8.361, 10.086], [5.797, 2.002, 6.315], [8.911, 8.714, 12.334], [2.737, 7.598, 8.116], [9.898, 2.016, 5.807], [8.183, 3.073, 24.738], [9.657, 10.072, 26.122], [1.998, 8.754, 20.352], [9.659, 3.072, 26.122], [1.82, 8.322, 25.019], [6.732, 8.382, 22.97], [0.453, 4.82, 26.49], [2.933, 6.572, 24.735], [7.125, 4.846, 22.856], [5.654, 6.574, 24.541], [8.512, 1.323, 26.551], [3.26, 4.822, 26.549], [8.181, 6.575, 24.739], [9.694, 9.339, 18.972], [2.406, 6.402, 22.042], [2.475, 10.085, 22.069], [0.452, 8.323, 26.493], [4.342, 9.138, 21.311], [5.652, 10.072, 24.541], [7.561, 2.684, 18.506], [8.006, 8.959, 16.62], [6.189, 6.536, 22.406], [0.406, 3.071, 24.534], [5.701, 1.322, 26.498], [2.935, 3.072, 24.734], [8.512, 8.324, 26.551], [4.406, 3.071, 26.125], [6.674, 7.068, 20.568], [7.07, 1.323, 25.026], [3.259, 1.323, 26.548], [4.673, 3.371, 21.708], [2.908, 0.732, 20.361], [7.071, 4.823, 25.025], [9.741, 8.434, 22.293], [3.678, 9.504, 19.334], [9.133, 10.285, 22.592], [0.404, 10.071, 24.536], [0.202, 10.452, 21.087], [0.404, 6.573, 24.536], [8.513, 4.825, 26.55], [5.975, 10.12, 22.181], [7.068, 8.324, 25.028], [1.822, 4.82, 25.019], [1.686, 1.337, 22.861], [10.22, 4.962, 19.825], [2.005, 2.668, 18.514], [9.09, 6.737, 19.774], [4.404, 10.072, 26.126], [4.195, 0.86, 22.51], [9.501, 1.824, 22.53], [1.779, 4.705, 22.869], [10.461, 8.162, 20.515], [1.821, 1.323, 25.018], [9.657, 6.573, 26.122], [7.766, 10.068, 21.267], [5.701, 4.822, 26.495], [1.943, 6.542, 15.755], [4.404, 6.571, 26.125], [5.656, 3.071, 24.541], [7.839, 3.04, 22.173], [9.524, 4.143, 21.55], [8.874, 3.05, 16.817], [3.259, 8.322, 26.547], [4.391, 5.918, 21.958], [0.452, 1.323, 26.49], [5.526, 0.858, 20.371], [2.113, 8.247, 22.896], [1.124, 3.25, 20.307], [0.659, 3.012, 22.32], [2.932, 10.072, 24.735], [8.181, 10.073, 24.738], [5.7, 8.322, 26.5], [3.009, 8.26, 17.843], [3.906, 0.161, 16.143], [8.352, 4.567, 18.936], [1.599, 7.587, 17.169], [5.136, 4.148, 14.761], [9.14, 1.683, 19.332], [9.543, 9.667, 16.083], [5.941, 3.194, 17.301], [3.273, 3.702, 17.045], [1.117, 0.853, 18.616], [4.662, 3.281, 16.215], [0.718, 6.324, 20.993], [0.565, 4.18, 18.038], [0.093, 4.587, 15.076], [6.548, 9.678, 17.377], [7.028, 1.278, 22.96], [1.048, 2.316, 16.467], [8.508, 0.764, 12.245], [0.852, 6.065, 14.446], [10.209, 0.391, 19.408], [3.88, 3.972, 12.41], [7.111, 2.848, 20.42], [7.043, 6.835, 17.869], [3.56, 0.485, 17.813], [0.513, 8.798, 16.569], [5.234, 3.533, 13.06], [5.676, 5.04, 19.527], [10.443, 3.537, 16.492], [0.795, 6.801, 18.354], [10.223, 7.163, 14.402], [2.743, 9.974, 15.324], [7.413, 6.189, 19.256], [1.634, 5.96, 12.842], [5.608, 9.068, 18.65], [4.306, 1.774, 21.001], [5.416, 9.705, 16.044], [3.768, 2.991, 19.532], [5.358, 1.788, 12.744], [4.328, 4.568, 20.362], [6.937, 0.739, 17.786], [9.603, 10.146, 14.391], [2.961, 5.511, 20.08]]}, "structure_after_r2SCAN": {"cell_angstrom": [10.5, 10.5, 32.0], "elements": "O O O Si O Si Si Si Si O O O Si O O Si O O Si O Si O O Si O Si O Si O Si O O O O O Si O O Si O Si O O O O O O Si O O O O O O O Si O Si Si Si Si O Si O O O O O Si O O O O Hf O Hf Hf O O O O O O O O O Hf Hf O O O Hf O Hf O O O O Hf O Hf O O O Hf O Hf Hf O O O O Hf Hf Hf O Hf Hf O Hf O O O Hf Hf Hf O O O Hf O Hf O O O O O O O O Hf O O O O V O V O O V O O O V O O O V O O O V V O O O O O V O V O O O V O O V O O O V O O O", "tags": "101001111001011111000011000010001111110101010010000100011110101101010100221221221222211121211122222122112111212212211112111122121221112121111222111111111111111111111111111111111111111111", "positions_angstrom": [[2.891, 5.361, 10.386], [8.64, 5.703, 7.729], [2.237, 9.787, 9.288], [5.654, 4.928, 6.919], [6.681, 10.021, 9.029], [6.019, 0.962, 9.302], [10.363, 3.254, 11.464], [2.678, 6.444, 11.597], [1.653, 4.849, 9.449], [6.353, 4.644, 8.366], [8.553, 8.902, 7.611], [0.875, 2.434, 12.405], [1.719, 0.686, 8.71], [9.635, 2.259, 10.428], [8.411, 6.259, 12.093], [9.638, 10.088, 12.758], [4.723, 0.886, 10.268], [0.57, 10.358, 12.036], [2.967, 1.622, 6.141], [2.766, 3.223, 5.83], [8.082, 9.222, 9.108], [2.188, 3.916, 8.199], [8.125, 7.861, 9.956], [1.503, 1.132, 11.676], [8.873, 7.211, 5.582], [7.969, 4.474, 8.576], [9.904, 9.843, 5.57], [2.728, 4.519, 6.784], [9.239, 3.898, 12.424], [0.227, 0.651, 6.111], [0.451, 7.987, 6.951], [4.494, 1.259, 5.648], [6.588, 4.336, 12.178], [9.03, 10.32, 9.837], [8.244, 4.57, 10.126], [2.87, 8.355, 9.54], [1.561, 1.512, 10.083], [6.461, 7.909, 11.867], [8.563, 2.838, 6.188], [2.971, 0.96, 12.25], [8.208, 5.837, 6.158], [7.142, 1.735, 10.187], [2.876, 1.287, 7.735], [5.066, 1.341, 15.563], [8.455, 3.114, 7.802], [5.592, 3.574, 6.054], [9.995, 0.254, 16.904], [9.53, 8.482, 6.397], [0.432, 0.506, 7.727], [6.58, 5.996, 6.111], [1.726, 0.815, 5.449], [2.03, 7.711, 10.785], [4.114, 5.325, 7.045], [0.811, 6.047, 8.738], [7.326, 1.817, 5.773], [8.016, 7.704, 11.569], [4.777, 9.682, 12.329], [4.495, 0.697, 11.872], [4.925, 8.24, 11.613], [1.43, 6.865, 7.486], [8.558, 1.127, 10.675], [1.761, 5.754, 6.335], [8.069, 4.756, 11.717], [0.609, 4.271, 10.499], [8.563, 4.352, 5.502], [4.06, 7.017, 12.245], [5.712, 1.647, 7.886], [4.425, 8.377, 10.054], [5.797, 2.002, 6.315], [9.031, 8.671, 12.329], [2.737, 7.598, 8.116], [9.898, 2.016, 5.807], [8.681, 2.627, 24.697], [10.155, 9.626, 26.082], [2.635, 8.408, 20.211], [10.157, 2.626, 26.082], [2.318, 7.876, 24.979], [7.268, 7.947, 22.937], [0.951, 4.374, 26.45], [3.431, 6.126, 24.694], [7.68, 4.386, 22.82], [6.152, 6.128, 24.5], [9.01, 0.878, 26.51], [3.758, 4.376, 26.508], [8.679, 6.13, 24.698], [10.147, 8.95, 18.964], [2.976, 5.928, 22.029], [3.028, 9.655, 22.022], [0.95, 7.877, 26.452], [4.874, 8.794, 21.29], [6.151, 9.627, 24.501], [8.163, 2.291, 18.454], [8.518, 8.635, 16.573], [6.791, 6.093, 22.383], [0.904, 2.626, 24.494], [6.199, 0.876, 26.457], [3.433, 2.627, 24.694], [9.01, 7.879, 26.511], [4.905, 2.625, 26.084], [7.415, 6.631, 20.57], [7.568, 0.878, 24.986], [3.757, 0.877, 26.507], [5.344, 3.004, 21.701], [3.432, 0.449, 20.359], [7.57, 4.378, 24.984], [10.328, 7.909, 22.097], [4.256, 9.293, 19.316], [9.805, 9.732, 22.584], [0.902, 9.625, 24.495], [0.811, 9.988, 21.059], [0.902, 6.127, 24.495], [9.011, 4.379, 26.51], [6.526, 9.715, 22.192], [7.566, 7.878, 24.987], [2.32, 4.375, 24.979], [2.193, 0.864, 22.847], [10.789, 4.43, 19.85], [2.663, 2.087, 18.566], [9.798, 6.278, 19.574], [4.902, 9.626, 26.085], [4.706, 0.49, 22.516], [10.001, 1.326, 22.493], [2.312, 4.246, 22.826], [11.128, 7.7, 20.334], [2.319, 0.877, 24.978], [10.155, 6.127, 26.082], [8.345, 9.696, 21.345], [6.199, 4.376, 26.454], [2.482, 6.455, 15.579], [4.902, 6.125, 26.084], [6.154, 2.626, 24.5], [8.35, 2.564, 22.135], [10.072, 3.684, 21.558], [9.564, 2.764, 16.798], [3.757, 7.876, 26.506], [4.98, 5.548, 21.945], [0.95, 0.878, 26.45], [6.045, 0.433, 20.356], [2.634, 7.808, 22.814], [1.701, 2.736, 20.323], [1.167, 2.527, 22.322], [3.43, 9.627, 24.695], [8.679, 9.628, 24.698], [6.198, 7.876, 26.459], [3.621, 8.392, 17.522], [4.409, -0.183, 16.217], [8.936, 4.145, 18.92], [2.211, 7.584, 16.938], [5.481, 3.882, 14.794], [9.768, 1.36, 19.322], [9.963, 9.47, 16.004], [6.594, 2.964, 17.265], [3.862, 3.243, 17.106], [1.641, 0.29, 18.606], [5.25, 2.92, 16.253], [1.36, 5.855, 20.846], [1.257, 3.803, 18.074], [0.943, 4.16, 15.095], [7.051, 9.291, 17.357], [7.412, 0.934, 22.925], [1.667, 1.836, 16.564], [8.568, 0.719, 12.254], [1.251, 5.785, 14.498], [10.727, -0.027, 19.421], [3.922, 3.985, 12.588], [7.671, 2.41, 20.343], [7.638, 6.499, 17.845], [4.063, 0.425, 17.861], [1.011, 8.683, 16.329], [5.334, 3.48, 13.066], [6.29, 4.7, 19.501], [11.164, 3.154, 16.542], [1.536, 6.831, 18.196], [10.448, 6.649, 14.715], [3.227, 9.92, 15.243], [8.066, 5.804, 19.2], [1.733, 5.905, 12.79], [6.158, 8.707, 18.668], [4.899, 1.422, 21.05], [5.866, 9.284, 16.068], [4.4, 2.609, 19.563], [5.426, 1.754, 12.702], [4.955, 4.19, 20.328], [7.412, 0.366, 17.745], [9.804, 10.089, 14.357], [3.596, 5.137, 20.07]]}, "notes_on_the_results": {"note": "This is one small cell. Its step scatters from cell to cell by 0.6 to 1.2 V, depending on the layer, so only the mean of many is a prediction. A state's shares are as the DFT code divides it among the atoms, and another division would give other shares. In 27 of the 111 cells in the mean, cutting 3 bonds or fewer would part the two films. The other 84 have a mean shift of −0.61 ± 0.08 V."}, "run_times": ["melt and quench of 2 cells with the learned potential PET-MAD, 64 runs (186 atoms): 2,496 to 8,073 s each on 4 vCPUs (AMD EPYC, Intel Xeon).", "r²SCAN relaxation, 127 runs (186 atoms): 136 to 1,476 s each on 16 vCPUs (AMD EPYC, Intel Xeon).", "HSE06 single point, 4 runs (186 atoms): 783 to 1,793 s each on 16 vCPUs (AMD EPYC, Intel Xeon)."]}